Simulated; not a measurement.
{"formula": "CaCu8Zn4", "space_group": "I4/mmm", "property": "optical response and colour of a metal", "method": {"name": "r²SCAN", "program": "dft", "known_error": "In our tests on 21 metals, its reflectance near 633 nm missed the measured one by 4 percentage points in the median, but by 19 to 28 in copper, TiN and AuAl₂, and in an earlier test by 38 in VN."}, "notes": ["The spectrum is that of independent particles, without local fields or spin–orbit coupling. The free electrons' damping isn't calculated, but taken as 0.1 eV. The transitions between bands are smeared by 0.1 eV, and their lifetimes, which would smooth peaks and dips, are left out.", "A reflectance is a flat surface's at normal incidence, and the colour is that of its mirror reflection in daylight. They and ε are means over polarisations. The film is free-standing and has that mean ε, and the sunlight is AM1.5G. The sphere is far smaller than the wavelength, and a value for a range is a mean over photon energy.", "r²SCAN puts the filled d bands of Cu too high, so any transitions from them begin too low, in a true metal by some tenths of an eV.", "The lowest plasmon is taken as the first energy at which ε₁ rises through zero with an ε₂ under 2, or under 5 if that zero is sharp. The strongest peak of energy loss can lie far higher. Over 8 eV ε₁ often grazes zero, so the plasmon can be many eV wide, and another zero could have counted. Its energy hasn't been tested against measurement."], "values": {"unscreened_plasma_energy_of_free_electrons_eV": 6.27, "least_unscreened_plasma_energy_over_polarisations_eV": 5.8, "polarisation_of_plasmon_and_onset": "across c", "lowest_plasmon_eV": 11.92, "interband_onset_eV": null, "reflectance_percent": {"450 nm": 64, "550 nm": 73, "633 nm": 79, "650 nm": 80}, "permittivity_at_633_nm": {"ε1": -18, "ε2": 12}, "interband_ε2": {"0.5 eV": 107, "0.75 eV": 63, "1 eV": 43, "1.25 eV": 29, "1.5 eV": 22, "2 eV": 11, "3 eV": 7.9, "5 eV": 4.9}, "plasmonic_quality_−ε1/ε2_at_633_nm": 1.5, "colour_CIELAB": {"L*": 89, "a*": 2, "b*": 8, "C*": 8}, "sunlight_absorbed_by_an_opaque_piece_percent": 22, "daylight_through_a_10_nm_film_percent": 32, "width_of_hyperbolic_range_eV": 0.0, "absorption_of_a_small_sphere_in_water_um2_per_um3": {"400 to 700 nm": 19, "700 to 1350 nm": 2.4}, "mean_interband_ε2_from_800_to_2500_nm": 48}, "structure": {"cell": {"a": 8.537, "c": 4.872}, "sites": [["Ca", "2a", 0, 0, 0], ["Cu", "8i", 0.3573, 0, 0], ["Cu", "8j", 0.2729, 0.5, 0], ["Zn", "8f", 0.25, 0.25, 0.25]], "relaxed_in": "r²SCAN", "starting_structure": "a calculated one from the Alexandria database"}, "ground_state": {"method": "r²SCAN", "program": "dft", "energy_above_hull_meV_per_atom": 45, "magnetic_order": "none"}, "notes_on_the_results": {"notes": ["The free electrons' plasma energy is 6.27 eV (6.5 across c and 5.8 along c). The plasmon is given for light polarised across c, where the crystal conducts best. That polarisation's ε₁ first rises through zero at 7.34 eV, but with an ε₂ of 2.8 that is too damped to count as a plasmon. With such a loss a zero counts only if its width is under a fifth of its energy, and this one's width is more than that energy. The lowest zero that is sharp, or has little loss, is the plasmon at 11.92 eV.", "For light polarised across c, the ε₂ of the transitions between bands is already over 1 at 0.3 eV, the lowest energy that is looked at, so no onset is given. A clear window, in which it stays under 1 just above the plasmon, is looked for only where the plasmon lies under 5 eV.", "At 633 nm, depending on the polarisation, it reflects 80% across c and 77% along c, a contrast of 3 points.", "The absorption of a small sphere of it in water has no strong, clear peak between 0.5 and 5 eV, but rises to 104 μm² per μm³ by 5 eV. The sphere's plasmon needs ε₁ near −3.5 and a small ε₂.", "From 7.35 eV to 7.48 eV, ε₁ is negative for one polarisation and positive for another. But to count as hyperbolic it has to be larger in size than ε₂ in both, and no such range is 0.05 eV wide. Within that stretch it comes nearest at 7.44 eV, where ε is 0.02 + 2.9i across c and −0.77 + 2.2i along c."]}, "run_times": {"this_property": ["r²SCAN single point with independent-particle optics (13 atoms, 360 k-points, 168 bands, k·p interpolation between the k-points): 2.3 min on 4 vCPUs (Intel Xeon)."]}}